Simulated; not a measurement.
{"formula": "Zr2Ni", "space_group": "I4/mcm", "property": "sound speeds, the Debye temperature, and rough estimates of the thermal conductivity", "method": {"name": "Christoffel's equation for sound, starting from the crystal as relaxed in PBEsol", "program": "dft", "run_in": "PBEsol", "by_quantity": ["Debye temperature, longitudinal speed of sound, transverse speed of sound: PBEsol, from the elastic constants"], "in_general": "The elastic constants, from strained cells in the ground state's own method, give the speeds and the Debye temperature. Cahill's model gives the conductivity of a glass, and Slack's formula a rough one for the crystal, with no scattering calculated and the anharmonicity guessed from Poisson's ratio. In our test on 51 measured crystals, with r²SCAN's elastic constants, Slack's was typically off by a factor of 2.6, either way. The ground state's own program gives the stresses. Our own scripts fit the elastic constants to them, and apply the published formulas."}, "structure": {"cell": {"a": 6.423, "c": 5.144}, "sites": [["Zr", "8h", 0.163, 0.663, 0], ["Ni", "4a", 0, 0, 0.25]], "relaxed_in": "PBEsol", "starting_structure": "a measured one from the Crystallography Open Database"}, "values": {"longitudinal_sound_speed_of_a_polycrystal_in_km/s": 4.63, "shear_sound_speed_of_a_polycrystal_in_km/s": 1.79, "Debye_mean_of_the_sound_speeds_in_km/s": 1.99, "highest_sound_speed_in_any_direction_in_km/s": 4.86, "lowest_sound_speed_in_any_direction_in_km/s": 1.15, "acoustic_impedance_of_a_polycrystal_in_MRayl": 35.0, "Debye_temperature_from_the_elastic_constants_in_K": 227, "least_lattice_thermal_conductivity_at_300_K_by_Cahill's_model_in_W/(m_K)": 0.62, "lattice_thermal_conductivity_at_300_K_by_Slack's_formula_in_W/(m_K)": null}, "notes_on_the_results": {"notes": ["Sound, from the elastic constants by the DFT code's PBEsol: in a polycrystal 4.63 km/s lengthwise and 1.79 in shear, from a bulk modulus of 130 GPa, a shear modulus of 24.1 GPa and a density of 7.55 g/cm³. Its acoustic impedance is 35.0 MRayl.", "The three waves' speeds in km/s are 4.86, 1.93 and 1.15 along a; 4.81, 1.93 and 1.93 along c. Over all directions they range from 1.15 to 4.86.", "Debye temperature: 227 K, from a mean speed of 1.99 km/s, which is over the single crystal's directions and weights the slowest waves most.", "Cahill's model gives 0.62 W/(m K) at 300 K for the conductivity that its lattice would have as a glass, which is roughly the least that it could have.", "In PBEsol it is a metal, whose electrons carry and scatter heat, so Slack's estimate is left out."]}, "run_times": {"this_calculation": ["PBEsol relaxation in a fixed cell for the elastic constants, 4 runs (6 atoms, 13×13×13 k-mesh): from 37 s to 65 s (both of those: 4 steps) on 16 vCPUs (Intel Xeon), summing to 3.4 min."]}}